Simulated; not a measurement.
{"formula": "V2SiO4", "space_group": "Fd-3m", "property": "magnetocrystalline anisotropy and orbital moments", "method": {"name": "r²SCAN with spin–orbit coupling, in the projected form, by second variation, without the spins' canting", "program": "dft", "known_error": "On insulators with first-row d³ or high-spin d⁵ ions in our tests, it missed the measured anisotropy by up to 0.35 meV per magnetic atom. On eight of those in the DFT code, second variation missed by up to 0.13 meV, which was half of that crystal's measured value, and gave the wrong sign for one with a tiny anisotropy. r²SCAN has no unique form for spins that can tilt. On 60 random magnets with small cells, in the DFT code but with older PAW data and coarser k-meshes, the spin–orbit part in its multicollinear form, which we trust less, differed from the projected form's by a median of 21%, and had the other sign for 6."}, "notes": ["These values belong to the calculated collinear order, which may well not be the real one, and another order would have others.", "Spin–orbit coupling is added to the collinear state by second variation. In r²SCAN the spin moments within atomic spheres are V ±2.07 μB. This calculation leaves out the U, so its moments and gap differ from the ground state's. Without spin–orbit coupling, and on a rough k-mesh, the gap is about 1.6 eV.", "The anisotropy is for 0 K, and includes the dipolar energy. We haven't tested the orbital moments against measurements.", "The remaining notes are on the crystal's structure and ground state.", "In our tests on oxides, the gap in r²SCAN with a U missed measured ones by 0.5 eV on average, and was about as often too wide as too narrow.", "r²SCAN+U can choose the wrong magnetic order, or give one to a crystal that really has none."], "caution": "The crystal's structure or ground state is in some doubt; see the notes after the results.", "structure": {"origin_choice": 2, "cell": {"a": 8.24}, "sites": [["V", "16c", 0, 0, 0], ["Si", "8b", 0.375, 0.375, 0.375], ["O", "32e", 0.2596, 0.2596, 0.2596]], "relaxed_in": "r²SCAN+U (U = 1 eV on V)", "starting_structure": "a calculated one from the Materials Project"}, "values": {"anisotropy_constant_MJ_per_m3": 0.076, "anisotropy_energy_meV_per_magnetic_atom": 0.017, "easy_axis": "c", "direction_is_clear_of_the_known_error": false, "orbital_moments_μB": {"spins along c": {"V": -0.022}, "spins along [110]": {"V": -0.023}}}, "ground_state": {"method": "r²SCAN+U", "program": "dft", "energy_above_hull_meV_per_atom": 0, "magnetic_order": "antiferromagnetic"}, "notes_on_the_results": {"notes": ["In the calculated order, spins are opposed in 2/3 of the V–V pairs at 2.91 Å. The real crystal's pattern can be another.", "The easiest direction comes out as c. Spins along [110] cost 0.0167 meV per magnetic atom more, and along [1 −1 0], the hardest, 0.0167. The barrier between the first two is K = 0.076 MJ/m³. K is less than semilocal functionals usually miss by in an insulator, so which direction is easier isn't settled.", "In meV per magnetic atom, the energy along [110] less that along c is made of −0.0043 from spin–orbit coupling in second variation and +0.0210 from the dipolar fields between the atoms (without a sample's shape). Half the change in each element's spin–orbit energy is V −0.0043, Si +0.0000, O +0.0000. That splits what two elements cause together equally between them, and would add up to the first part if second order were exact.", "Orbital moments are means over a site's atoms, projected on orthogonalised (Löwdin) atomic orbitals, in second variation, and positive where parallel to the atom's spin.", "The dipolar part is summed over the spin density of the run without spin–orbit coupling. It leaves out each atom's field on itself, taking an atom to be all the points that lie nearest to it. With touching spheres as the atoms, it would be +0.0213 meV per magnetic atom, in place of +0.0210.", "In its projected form, r²SCAN sees the spin density only along the direction that is being tested, so a tilt of the spins away from that direction has no exchange field. Symmetry lets the spins cant when they lie along some of these directions. The projected form leaves out the energy of that canting, which can exceed the whole anisotropy, and reverse its sign. Second variation in the multicollinear form, which includes canting but can also give an ion a false anisotropy, above all one of spin ½, would make the whole energy along [110] less that along c +0.0220 meV per magnetic atom, in place of +0.0167.", "The finest k-mesh has 256 points, with a smearing of 0.05 eV. The directions are compared by their free energies at that smearing. The PAW data and the cutoff, of 594 eV, are the defaults of the DFT code.", "The remaining notes are on the crystal's structure and ground state.", "The crystal's relaxation began in space group Imma with 14 atoms in the primitive cell, and ended within 0.03 Å of the higher symmetry of space group Fd-3m.", "In its magnetic order, a distortion shifts atoms by up to 0.04 Å, which is averaged out in the structure that is given."]}, "run_times": {"this_property": ["r²SCAN single point (28 atoms, 32 k-points, spin-polarised): 47 s on 4 vCPUs (Intel Xeon).", "NumPy and SciPy, dipolar sum over the spin density: 30 s on 4 vCPUs (Intel Xeon).", "r²SCAN single point with force-theorem magnetic anisotropy, continued from the converged state, 3 runs (28 atoms, 32 k-points, spin-polarised): from 2.8 min to 12 min (256-point k-mesh for the non-self-consistent bands) on 4 vCPUs (Intel Xeon), summing to 24 min.", "Together these used 1.7 vCPU-hours."]}}